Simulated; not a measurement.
{"formula": "BiNpCl2F6", "space_group": "Pmmn", "property": "orbital make-up of the electronic states", "method": {"name": "r²SCAN+rVV10, with Löwdin's projections of the states", "program": "our DFT code", "known_error": "In our tests on 61 crystals, our DFT code and VASP agreed within 0.05 eV on a centre and 1 point on a share nine times in ten, but another choice of orbitals often changes a share by 10 to 60% of itself, and typically moves a centre by 0.1 eV, or by 0.3 for an early metal's d and 0.7 for a metal's p."}, "notes": ["Our DFT code projects the states on free atoms' orbitals, made orthogonal by Löwdin's method, and our own script averages over energy, so counts and shares are approximate.", "A shell's centre is the mean energy of the middle 80% of its filled states, over all its element's atoms, and its marks are the means around their 10% and 90% points. Its count includes its share of the bonds, so a formally empty shell has one too.", "What a shell has below the lowest energy that is counted, as in the 2s bands of N, O and F, is left out, so its count can be short.", "Energies are from the valence-band top, and states are counted down to −12 eV, or −17 for Bi 6s. A shell may have gaps between its marks, so its centre is a mean and needn't be a level. Weight in a distant band can pull a mark far out, and the centre too.", "In reality the 5f states of Np are much changed by spin–orbit coupling and by correlation, which are left out, so their figures are only a rough guide.", "The shares of the highest filled and the lowest empty state are means over any states that are degenerate with them. Those within 0.3 eV can differ, since a flatter band nearby can outweigh that state.", "The rest of the states lies in shells that aren't named, such as most elements' outer s, or in no orbital, as between the atoms. Most metals' empty p shells aren't projected on, so their neighbours' counts and shares take in part of that weight.", "The d shell of Np is wide enough to take in part of the neighbours' states, so its weight in the filled states can be too high.", "These states are calculated without spin–orbit coupling, which would split Bi 6p.", "The remaining notes are on the crystal's structure and ground state.", "A partly filled 5f shell has several states in r²SCAN, and a calculation can end in one that is up to 0.1 eV per atom above the lowest, with another gap and another ranking of the magnetic orders.", "The ground state's moments on neptunium are the spins alone, without the orbital moments that spin–orbit coupling brings. The real moments on neptunium, and their order, may be quite different, or they may vanish.", "r²SCAN puts the filled 5f levels of neptunium too high and the empty ones too low, so the real gap may be much wider than r²SCAN's, as it was by 1.5 to 2 eV in our tests of three dioxides.", "With spin–orbit coupling a gap in r²SCAN+rVV10 is usually too narrow, so it needn't be nearer the real one than the gap without.", "r²SCAN+rVV10 can choose the wrong magnetic order, or give one to a crystal that really has none."], "caution": "The crystal's structure or ground state is in some doubt; see the notes after the results.", "values": {"filled_shells": {"Bi 6s": {"electrons_per_atom": 1.9, "centre_eV": -8.41, "lower_mark_eV": -12.3, "upper_mark_eV": -2.1}, "Bi 6p": {"electrons_per_atom": 1.3, "centre_eV": -2.97, "lower_mark_eV": -5.7, "upper_mark_eV": -1.0}, "Np 6d": {"electrons_per_atom": 1.2, "centre_eV": -4.65, "lower_mark_eV": -5.6, "upper_mark_eV": -3.7}, "Np 5f": {"electrons_per_atom": 3.5, "centre_eV": -1.89, "lower_mark_eV": -4.4, "upper_mark_eV": 0.0}, "Cl 3p": {"electrons_per_atom": 5.4, "centre_eV": -0.82, "lower_mark_eV": -2.7, "upper_mark_eV": -0.2}, "F 2p": {"electrons_per_atom": 5.4, "centre_eV": -3.87, "lower_mark_eV": -5.2, "upper_mark_eV": -2.7}}, "shares_within_0.3_eV_of_the_valence_band_top_percent": {"Cl 3p": 59, "Np 5f": 32, "F 2p": 7, "the rest": 1}, "shares_within_0.3_eV_of_the_conduction_band_bottom_percent": {"Np 5f": 89, "F 2p": 10, "the rest": 1}, "shares_of_the_highest_filled_state_percent": {"Np 5f": 81, "F 2p": 15, "Cl 3p": 3, "the rest": 1}, "shares_of_the_lowest_empty_state_percent": {"Np 5f": 90, "F 2p": 9, "the rest": 1}}, "structure": {"origin_choice": 2, "cell": {"a": 7.05, "b": 9.06, "c": 5.898}, "sites": [["Bi", "2a", 0.25, 0.25, 0.091], ["Np", "2b", 0.25, 0.75, 0.3096], ["Cl", "4e", 0.25, 0.0518, 0.8017], ["F", "4e", 0.25, 0.5257, 0.3088], ["F", "4f", 0.5621, 0.25, 0.976], ["F", "4f", 0.5413, 0.25, 0.4471]], "relaxed_in": "r²SCAN+rVV10", "starting_structure": "a calculated one from the Alexandria database"}, "ground_state": {"method": "r²SCAN+rVV10", "program": "our DFT code", "energy_above_hull_meV_per_atom": 110, "magnetic_order": "antiferromagnetic", "kind_of_order_is_decided_in_this_method": false}, "notes_on_the_results": {"notes": ["The remaining notes are on the crystal's structure and ground state.", "The magnetic order is undecided, since the lowest states are too close to rank with confidence.", "A distortion to a lower symmetry strains the crystal by up to 0.8% and shifts atoms by up to 0.05 Å, which is averaged out in the structure that is given."]}, "run_times": {"this_property": ["Our DFT code, r²SCAN+rVV10 single point with density of states (40 atoms, 60 k-points, 240-point k-mesh for the density of states, spin-polarised): 20 min on 16 vCPUs (Intel Xeon)."]}}